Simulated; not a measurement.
{"formula": "Ta2V3B2", "space_group": "C2/m", "property": "electric field gradients and quadrupole couplings", "method": {"name": "r²SCAN", "program": "dft", "known_error": "In our tests on 74 crystals, 83 quadrupole couplings of various elements lay typically 10% from the measured ones, and within 25% four times in five, though small ones can be far off."}, "notes": ["The gradients are for atoms at rest. Vzz is the tensor's principal value of largest size. A coupling is the size of eQVzz/h, for the isotope's tabulated quadrupole moment Q (Stone, IAEA, INDC(NDS)-0833, 2021). A site's number counts its element's sites in the structure's order.", "Spin–orbit coupling is left out, which can move the gradients at and beside Ta. In our tests it moved some heavy elements' by next to nothing, and Bi's in Bi₂Se₃ by over half."], "caution": "Some of these results are doubtful; see the notes after them.", "values": {"sites": {"Ta": {"Vzz_1e21_V_per_m2": -5.64, "asymmetry": 0.87, "isotope": "181Ta", "quadrupole_coupling_size_MHz": 432, "highest_NQR_line_MHz": 85.1}, "V1": {"Vzz_1e21_V_per_m2": -2.88, "asymmetry": 0.75, "isotope": "51V", "quadrupole_coupling_size_MHz": 3.62, "highest_NQR_line_MHz": 0.728}, "V2": {"Vzz_1e21_V_per_m2": -1.68, "asymmetry": 0.04, "isotope": "51V", "quadrupole_coupling_size_MHz": 2.12, "highest_NQR_line_MHz": 0.454}, "B": {"Vzz_1e21_V_per_m2": 0.28, "asymmetry": 0.35, "Vzz_axis": "at 34° to its shortest bond (to B)", "isotope": "11B", "quadrupole_coupling_size_MHz": 0.277, "highest_NQR_line_MHz": 0.141}}}, "structure": {"cell": {"a": 8.966, "b": 3.175, "c": 6.049, "beta": 97.43}, "sites": [["Ta", "4i", 0.3649, 0, 0.6408], ["V", "2a", 0, 0, 0], ["V", "4i", 0.3238, 0, 0.1431], ["B", "4i", 0.0688, 0, 0.6291]], "relaxed_in": "r²SCAN", "starting_structure": "a calculated one from the Alexandria database"}, "ground_state": {"method": "r²SCAN", "program": "dft", "energy_above_hull_meV_per_atom": 78, "magnetic_order": "none"}, "notes_on_the_results": {"notes": ["By Löwdin's projections, B's p orbital along the axis of Vzz holds 0.91 electrons, and the two across it 0.95 each on average. These counts move charge from anions to cations, so they compare only between sites with like neighbours, and to about 0.03 electron. In our tests an imbalance of under 0.2 electron followed the gradient poorly.", "At Ta, V1 and V2, a coarser mesh of k-points may change the gradient by up to a quarter, or by 0.04 × 10²¹ V/m² where it is small.", "Where the asymmetry is near 1, Vzz's sign and axis say little."]}, "run_times": {"this_property": ["r²SCAN single point with electric field gradients, 2 runs (7 atoms): 12 s (2,160 k-points) and 23 s (4,732 k-points) on 16 vCPUs (AMD EPYC).", "r²SCAN single point (7 atoms, 1,176 k-points): 9 s on 16 vCPUs (AMD EPYC).", "Together these used 12 vCPU-minutes."]}}